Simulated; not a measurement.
{"formula": "TiV7O12", "space_group": "P1", "property": "electronic permittivity and Born charges", "method": {"name": "HSE06 perturbation theory, with the ions held, on the structure from r²SCAN+U (U = 1.4 eV on Ti and 1 eV on V), in its magnetic order", "program": "dft", "known_error": "In our tests of HSE06 on 15 magnetic insulators, beside four in which it gave no value or didn't finish, the electronic permittivity was typically 6% from the measured one, and no crystal's mean error was much over 10%, except in two compounds of Eu, whose values were 20 and 51% too high."}, "notes": ["The indices and the reflectance, at normal incidence, hold well below the gap and above the vibrations, and the polarisability is by Clausius and Mossotti's relation. A single permittivity is a mean over directions, and the single index and the reflectance follow from the mean electronic permittivity. The principal indices are listed lowest first, and the birefringence is their spread.", "Tensors have x along a and y in the plane of a and b, and a Born tensor is that of the atom at its site's listed position, with a row for each direction of the field. An element's sites are numbered in the structure's order.", "The structure's stability wasn't tested in HSE06.", "The remaining notes are on the crystal's structure and ground state.", "In our tests on oxides, the gap in r²SCAN with a U missed measured ones by 0.5 eV on average, and was about as often too wide as too narrow.", "r²SCAN+U can choose the wrong magnetic order, or give one to a crystal that really has none."], "caution": "Some of these results are doubtful; see the notes after them.", "values": {"electronic_permittivity": 8.64, "refractive_index": 2.94, "principal_refractive_indices": [2.618, 2.69, 3.439], "birefringence": 0.821, "reflectance_below_the_gap": 0.242, "electronic_polarisability_Å3_per_formula_unit": 35.0, "electronic_permittivity_tensor": [[6.97, -0.04, -0.17], [-0.04, 11.0, -1.8], [-0.17, -1.8, 7.97]], "born_charges_e": [{"site": "Ti", "mean": 6.25, "tensor": [[5.91, -0.08, -0.06], [0.52, 5.7, -1.12], [-0.06, 0.27, 7.13]]}, {"site": "V1", "mean": 3.82, "tensor": [[4.17, 0.23, -0.89], [-0.61, 4.67, 1.99], [-0.5, -0.03, 2.6]]}, {"site": "V2", "mean": 3.0, "tensor": [[2.65, 0.63, 0.09], [0.06, 4.13, -0.72], [-0.08, -1.15, 2.23]]}, {"site": "V3", "mean": 3.31, "tensor": [[3.1, -0.55, 0.11], [-0.53, 2.34, -0.69], [0.82, 1.48, 4.48]]}, {"site": "V4", "mean": 4.24, "tensor": [[3.88, 0.28, -0.17], [0.18, 3.64, -1.26], [-0.6, -0.09, 5.2]]}, {"site": "V5", "mean": 1.0, "tensor": [[1.65, -0.53, -0.28], [0.06, 0.38, 1.38], [0.09, 0.57, 0.97]]}, {"site": "V6", "mean": 4.07, "tensor": [[4.41, -0.12, 1.23], [0.52, 5.28, 2.39], [0.17, -0.36, 2.51]]}, {"site": "V7", "mean": 4.02, "tensor": [[3.36, -0.03, -0.23], [-0.45, 4.39, -0.95], [-0.19, -0.02, 4.33]]}, {"site": "O1", "mean": -3.03, "tensor": [[-2.7, -0.99, 0.27], [-2.04, -3.38, 0.99], [1.26, 0.61, -3.01]]}, {"site": "O2", "mean": -3.0, "tensor": [[-2.44, 0.74, -0.42], [1.96, -2.76, 0.84], [-1.44, 0.15, -3.8]]}, {"site": "O3", "mean": -2.44, "tensor": [[-2.68, 0.01, 0.17], [0.25, -2.55, -0.11], [0.55, -1.02, -2.09]]}, {"site": "O4", "mean": -2.8, "tensor": [[-2.86, -0.12, 0.25], [-0.33, -3.46, 0.09], [0.35, -0.57, -2.09]]}, {"site": "O5", "mean": -1.51, "tensor": [[-2.86, 1.19, -0.39], [0.75, -0.12, -1.29], [-0.49, -1.21, -1.54]]}, {"site": "O6", "mean": -1.99, "tensor": [[-2.88, -1.1, 0.37], [-0.71, -0.54, -1.38], [0.53, -0.75, -2.57]]}, {"site": "O7", "mean": -2.81, "tensor": [[-2.22, 0.59, -0.11], [1.54, -2.58, 2.45], [-0.76, 0.89, -3.63]]}, {"site": "O8", "mean": -2.79, "tensor": [[-2.76, -0.75, 0.03], [-1.76, -1.91, 2.12], [0.58, 0.17, -3.69]]}, {"site": "O9", "mean": -3.26, "tensor": [[-1.44, 0.02, 0.03], [0.13, -8.0, -1.85], [0.21, 1.97, -0.35]]}, {"site": "O10", "mean": -0.86, "tensor": [[-1.83, 0.05, 0.06], [-0.08, 0.02, -2.1], [0.12, -1.53, -0.78]]}, {"site": "O11", "mean": -2.46, "tensor": [[-2.0, -0.41, -0.16], [-0.17, -2.38, -0.38], [-0.34, 0.29, -3.0]]}, {"site": "O12", "mean": -2.74, "tensor": [[-2.46, 0.94, 0.1], [0.7, -2.86, -0.39], [-0.22, 0.34, -2.9]]}]}, "structure": {"cell": {"a": 5.021, "b": 5.482, "c": 7.461, "alpha": 96.56, "beta": 90, "gamma": 89.73}, "sites": [["Ti", "1a", -0.0074, 0.0037, -0.0022], ["V", "1a", -0.0054, 0.4114, 0.2979], ["V", "1a", 0.4973, 0.5171, 0.4896], ["V", "1a", 0.4956, 0.9069, 0.7904], ["V", "1a", 0.4953, 0.5067, 0.9921], ["V", "1a", 0.501, 0.9005, 0.3005], ["V", "1a", 0.9962, 0.0157, 0.4921], ["V", "1a", 0.9969, 0.4061, 0.7929], ["O", "1a", 0.1491, 0.3611, 0.5505], ["O", "1a", 0.1451, 0.0566, 0.2317], ["O", "1a", 0.1806, 0.7122, 0.8986], ["O", "1a", 0.3058, 0.2001, 0.8969], ["O", "1a", 0.3403, 0.8668, 0.5503], ["O", "1a", 0.3396, 0.5507, 0.2338], ["O", "1a", 0.6445, 0.5582, 0.7438], ["O", "1a", 0.6611, 0.8626, 0.043], ["O", "1a", 0.6918, 0.2111, 0.3935], ["O", "1a", 0.8144, 0.7117, 0.3956], ["O", "1a", 0.8499, 0.0586, 0.7451], ["O", "1a", 0.843, 0.3559, 0.0405]], "relaxed_in": "r²SCAN+U (U = 1.4 eV on Ti and 1 eV on V)", "starting_structure": "a guess, made by putting other elements into another crystal's structure, and relaxing or resizing it with learned potentials"}, "ground_state": {"method": "r²SCAN+U", "program": "dft", "energy_above_hull_meV_per_atom": 2, "magnetic_order": "antiferromagnetic"}, "notes_on_the_results": {"notes": ["Where the gap without exact exchange is narrow or closed, as it is here, HSE06's electronic permittivity can be far off.", "The remaining notes are on the crystal's structure and ground state.", "Against the structure on which the magnetic orders were first compared, the lowest one's relaxation strains the crystal by up to 1.1% and shifts atoms by up to 0.08 Å."]}, "run_times": {"this_property": ["HSE06 single point (40 atoms, 24 k-points, spin-polarised): 62 min on 16 vCPUs (AMD EPYC).", "HSE06 DFPT permittivity and Born charges with their ground state (40 atoms, 24 k-points, further k-points of its own for the field's response, spin-polarised): 30 min on 32 vCPUs (AMD EPYC).", "Together these used 33 vCPU-hours."]}}